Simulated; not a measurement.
{"formula": "Cs2GeCl6", "space_group": "Fm-3m", "property": "point defect", "of": {"defect": "Al on Ge's site"}, "method": {"name": "DD-RSH-CAM supercell at one k-point, with the atoms held where r²SCAN+rVV10 left them after a search in PBEsol, and corrected for its size", "program": "VASP 6.6.1, with our DFT code for the band gap and the permittivities, and pydefect 0.10.1 for the correction", "known_error": "Four deep acceptors' levels were 0.4 to 1.2 eV deeper than measured."}, "notes": ["Charges from +1 to −1 were calculated, in a supercell of 54 atoms whose images lie 12.4 Å apart. There, at one mean-value k-point, away from Γ, VASP relaxed twelve defect structures with PBEsol, and then, with r²SCAN+rVV10, the best at each charge that the defect held. A relaxation stops, often at its first step in the second functional, once it is predicted to gain under 4 meV more in the first or 8 meV in the second, and that gain is counted. One that runs out of steps may have up to 50 meV left. The size correction (after Kumagai and Oba) uses a static permittivity of 5.0.", "VASP then ran DD-RSH-CAM on four of the defect's structures and on the perfect cell, with the atoms held. Those are the states that were stable in r²SCAN or might become so, and the hybrid hasn't tested any other charge. The valence-band top is the perfect cell's highest level, moved by r²SCAN's step from its k-point to the true top, and the gap of 5.5 eV is DD-RSH-CAM's by our DFT code. DD-RSH-CAM's share of exact exchange falls from 100% at short range to 35% at long range, which is the inverse of the crystal's electronic permittivity, and is half way between at 0.4 Å.", "This Al has no valence electron left to give once the defect's charge is −1, so at +1 the further holes are on the host's atoms. Only the nearest neighbours are listed, so longer bonds may be left out.", "The remaining notes are on the crystal's structure and ground state.", "The gap of a halide in r²SCAN+rVV10 is typically 25 to 35% too narrow, by our tests."], "caution": "Some of these results are doubtful; see the notes after them.", "values": {"host_band_gap_eV": 5.5, "stable_charges": [1, -1], "transition_levels": [{"charges": "+1/-1", "above_valence_band_eV": 2.47, "below_conduction_band_eV": 3.02}]}, "structure": {"cell": {"a": 10.147}, "sites": [["Cs", "8c", 0.25, 0.25, 0.25], ["Ge", "4a", 0, 0, 0], ["Cl", "24e", 0.2281, 0, 0]], "relaxed_in": "r²SCAN+rVV10", "starting_structure": "a measured one from the Crystallography Open Database"}, "ground_state": {"method": "r²SCAN+rVV10", "program": "our DFT code", "energy_above_hull_meV_per_atom": 0, "magnetic_order": "none"}, "notes_on_the_results": {"notes": ["As the Fermi level rises through the gap, the defect's charge goes from +1 to −1. (+1/−1) lies 2.47 eV above the valence-band top and 3.02 eV below the conduction-band bottom. It takes more than one electron at once (negative U), and there the charge 0 lies 0.12 eV higher.", "Counting from the valence-band top, the study from r²SCAN+rVV10's energies, in HSE06's gap of 3.5 eV, has (+1/0) unsettled at 0.06 eV; (0/−1) at 2.02 eV. That puts (0/−1) 1.44 eV below HSE06's conduction-band bottom. That study's energy at a charge of 0 isn't plain r²SCAN's, whose self-interaction tends to spread a carrier. The trapped hole's energy is taken from its orbital, as calculated in the same structure without that carrier.", "At a charge of −1, it has 6 Cl at 2.35 Å, where Ge had 6 Cl at 2.32 Å. At a charge of +1, it has 4 Cl at 2.14 to 2.16 Å, where Ge had 6 Cl at 2.32 Å (of which 2 Cl are now 3.52 Å away), and lies 1.0 Å off the site, and 2 Cl atoms have moved 1.0 to 1.1 Å off their sites, and two Cl have formed a bond of 1.99 Å.", "At a charge of +1, DD-RSH-CAM leaves a force of 0.7 eV/Å, net of any in the perfect cell, on an atom, so that state might gain up to some tenths of an eV by relaxing. With self-interaction taken out, the study in r²SCAN traps a hole 2.02 eV from the valence-band top, at a charge of 0. Methods can differ by half an eV or more on such a carrier, even on one structure."]}, "run_times": {"this_property": ["Our DFT code, r²SCAN DFPT permittivity and Born charges with their ground state (9 atoms, 4×4×4 k-mesh, further k-points of its own for the field's response): 16 s on 4 vCPUs (AMD EPYC).", "Our DFT code, RPA@r²SCAN dielectric matrix at one q-point with its ground state (9 atoms, 4 k-points, 1,090 empty bands, 150 eV screening cutoff): 34 s on 16 vCPUs (Intel Xeon).", "Our DFT code, DD-RSH-CAM single point (9 atoms, 4×4×4 k-mesh): 36 s on 16 vCPUs (Intel Xeon).", "Our DFT code, r²SCAN single point, 2 runs (9 atoms): 6 s (4×4×4 k-mesh) and 7 s (6×6×6 k-mesh) on 4 vCPUs (AMD EPYC).", "Our DFT code, r²SCAN single point with band energies, 2 runs (9 atoms, 4×4×4 k-mesh): 6 s (bands at 20 k-points) and 6 s (bands at 2 k-points) on 4 vCPUs (AMD EPYC).", "Our DFT code, HSE06 single point (9 atoms, 4×4×4 k-mesh): 11 s on 16 vCPUs (AMD EPYC).", "Our DFT code, r²SCAN single point with band energies (9 atoms, 4×4×4 k-mesh, bands at 4 k-points): 7 s on 4 vCPUs (Intel Xeon).", "Our DFT code, r²SCAN DFPT Γ-point phonons, permittivity and Born charges with their ground state (9 atoms, 4×4×4 k-mesh, further k-points of its own for the field's response): 11 s on 16 vCPUs (AMD EPYC).", "pydefect, finite-size charge corrections, 18 runs: 2 to 3 s each on 4 vCPUs, summing to 38 s.", "Its runs, timed or not, include those on the perfect crystal, and the semilocal search for the defect's structures."]}}